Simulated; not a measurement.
{"formula": "Y3Au2Al4", "space_group": "C2/m", "property": "optical response and colour of a metal", "method": {"name": "r²SCAN", "program": "dft", "known_error": "In our tests on 21 metals, its reflectance near 633 nm missed the measured one by 4 percentage points in the median, but by 19 to 28 in copper, TiN and AuAl₂, and in an earlier test by 38 in VN."}, "notes": ["The spectrum is that of independent particles, without local fields or spin–orbit coupling. The free electrons' damping isn't calculated, but taken as 0.1 eV. The transitions between bands are smeared by 0.1 eV, and their lifetimes, which would smooth peaks and dips, are left out.", "A reflectance is a flat surface's at normal incidence, and the colour is that of its mirror reflection in daylight. They and ε are means over polarisations. The film is free-standing and has that mean ε, and the sunlight is AM1.5G. The sphere is far smaller than the wavelength, and a value for a range is a mean over photon energy. The dip is the lowest clear local minimum from 390 to 750 nm, and its place is only rough.", "r²SCAN puts the filled d bands of Au too high, so any transitions from them begin too low, in a true metal by some tenths of an eV.", "The lowest plasmon is taken as the first energy at which ε₁ rises through zero with an ε₂ under 2, or under 5 if that zero is sharp. The strongest peak of energy loss can lie far higher. Over 8 eV ε₁ often grazes zero, so the plasmon can be many eV wide, and another zero could have counted. Its energy hasn't been tested against measurement."], "values": {"unscreened_plasma_energy_of_free_electrons_eV": 3.05, "least_unscreened_plasma_energy_over_polarisations_eV": 2.6, "polarisation_of_plasmon_and_onset": "in the direction in which the crystal conducts best", "lowest_plasmon_eV": 13.18, "interband_onset_eV": null, "reflectance_percent": {"450 nm": 46, "550 nm": 48, "633 nm": 55, "650 nm": 57}, "permittivity_at_633_nm": {"ε1": -4.2, "ε2": 15}, "dip_in_reflectance": {"wavelength_nm": 410, "reflectance_percent": 44}, "interband_ε2": {"0.5 eV": 49, "0.75 eV": 38, "1 eV": 45, "1.25 eV": 35, "1.5 eV": 27, "2 eV": 15, "3 eV": 12, "5 eV": 8.1}, "plasmonic_quality_−ε1/ε2_at_633_nm": 0.27, "colour_CIELAB": {"L*": 76, "a*": 4, "b*": 4, "C*": 6}, "sunlight_absorbed_by_an_opaque_piece_percent": 43, "daylight_through_a_10_nm_film_percent": 33, "width_of_hyperbolic_range_eV": 0.0, "absorption_of_a_small_sphere_in_water_um2_per_um3": {"400 to 700 nm": 19, "700 to 1350 nm": 4.9}, "mean_interband_ε2_from_800_to_2500_nm": 38}, "structure": {"cell": {"a": 10.702, "b": 4.514, "c": 8.556, "beta": 112.43}, "sites": [["Y", "2a", 0, 0, 0], ["Y", "4i", 0.3248, 0, 0.3464], ["Au", "4i", 0.4013, 0, 0.7299], ["Al", "4i", 0.026, 0, 0.3612], ["Al", "4i", 0.2649, 0, 0.9257]], "relaxed_in": "r²SCAN", "starting_structure": "a calculated one from the Alexandria database"}, "ground_state": {"method": "r²SCAN", "program": "dft", "energy_above_hull_meV_per_atom": 35, "magnetic_order": "none"}, "notes_on_the_results": {"notes": ["The free electrons' plasma energy is 3.05 eV (3.8 nearly perpendicular to the bc plane, 2.7 at 5° from c and 2.6 along b). The plasmon is given for light polarised in the direction in which the crystal conducts best. That polarisation's ε₁ first rises through zero at 0.73 eV, but with an ε₂ of 38 that is too damped to count as a plasmon. The lowest zero that is sharp, or has little loss, is the plasmon at 13.18 eV.", "For light polarised in the direction in which the crystal conducts best, the ε₂ of the transitions between bands is already over 1 at 0.3 eV, the lowest energy that is looked at, so no onset is given. A clear window, in which it stays under 1 just above the plasmon, is looked for only where the plasmon lies under 5 eV.", "At 633 nm, depending on the polarisation, the reflectance runs from 52 to 60%, a contrast of 8 points.", "The absorption of a small sphere of it in water has no strong, clear peak between 0.5 and 5 eV, but rises to 66 μm² per μm³ by 5 eV. The sphere's plasmon needs ε₁ near −3.5 and a small ε₂.", "From 2.17 eV to 4.01 eV, ε₁ is negative for one polarisation and positive for another, and that is the widest of several such stretches. But to count as hyperbolic it has to be larger in size than ε₂ in both, and no such range is 0.05 eV wide. Within that stretch it comes nearest at 2.52 eV, where ε is −4.4 + 12i at 54° from a and 4.4 + 11i at 32° from c."]}, "run_times": {"this_property": ["r²SCAN single point with independent-particle optics (9 atoms, 375 k-points, 113 bands, k·p interpolation between the k-points): 39 s on 16 vCPUs (AMD EPYC)."]}}